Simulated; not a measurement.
{"formula": "TlTcHBr6", "space_group": "P1", "property": "electric field gradients and quadrupole couplings", "method": {"name": "r²SCAN+rVV10", "program": "dft", "known_error": "In our tests on 74 crystals, none a known magnet or with a U, 83 quadrupole couplings lay typically 10% from the measured ones, but small ones can be far off, and in four salts with nearly degenerate d orbitals Fe's Mössbauer splittings were mostly 1.6 to 3 times too large."}, "notes": ["The gradients are for atoms at rest. Vzz is the tensor's principal value of largest size. A coupling is the size of eQVzz/h, for the isotope's tabulated quadrupole moment Q (Stone, IAEA, INDC(NDS)-0833, 2021). A site's number counts its element's sites in the structure's order.", "Spin–orbit coupling is left out, which can move the gradients at and beside Tl. In our tests it moved some heavy elements' by next to nothing, and Bi's in Bi₂Se₃ by over half.", "We haven't compared a gradient at Tl with measurement, so the known error doesn't cover it.", "The gradients are those of the magnetic state, whose order, uneven filling of the orbitals or slight distortion can give a site a gradient or an asymmetry that the structure's symmetry forbids. Where it makes a site's atoms differ, the largest is given. An NQR line leaves out the hyperfine field of that order, which would split it.", "Our tests had no ²H.", "The remaining notes are on the crystal's structure and ground state.", "Without a U, the gap in r²SCAN+rVV10 of a compound with moments on an open d shell can be several times too narrow.", "r²SCAN+rVV10 can choose the wrong magnetic order, or give one to a crystal that really has none."], "caution": "The crystal's structure or ground state is in some doubt; see the notes after the results.", "structure": {"cell": {"a": 6.481, "b": 7.111, "c": 7.404, "alpha": 60.73, "beta": 78.55, "gamma": 63.76}, "sites": [["Tl", "1a", 0, 0, 0], ["Tc", "1a", 0.1886, 0.215, 0.3736], ["H", "1a", 0.6971, 0.1975, 0.3914], ["Br", "1a", 0.4169, 0.8952, 0.6993], ["Br", "1a", 0.4272, 0.4437, 0.2978], ["Br", "1a", 0.4526, 1.002, 0.1754], ["Br", "1a", 0.9077, 0.4376, 0.5564], ["Br", "1a", 0.9424, 0.9735, 0.4783], ["Br", "1a", 0.9561, 0.5153, 0.0457]], "relaxed_in": "r²SCAN+rVV10", "starting_structure": "a calculated one from the Alexandria database"}, "values": {"sites": {"Tl": {"Vzz_1e21_V_per_m2": -7.73, "asymmetry": 0.44}, "Tc": {"Vzz_1e21_V_per_m2": 7.38, "asymmetry": 0.07, "isotope": "99Tc", "quadrupole_coupling_size_MHz": 23.0, "highest_NQR_line_MHz": 3.83}, "H": {"Vzz_1e21_V_per_m2": 0.59, "asymmetry": 0.17, "isotope": "2H", "quadrupole_coupling_size_MHz": 0.041, "highest_NQR_line_MHz": 0.033}, "Br1": {"Vzz_1e21_V_per_m2": 29.4, "asymmetry": 0.27, "Vzz_axis": "towards a neighbouring Tc", "isotope": "79Br", "quadrupole_coupling_size_MHz": 220, "highest_NQR_line_MHz": 111}, "Br2": {"Vzz_1e21_V_per_m2": -34.2, "asymmetry": 0.5, "Vzz_axis": "at 89° to the line to its nearest atom, an H", "isotope": "79Br", "quadrupole_coupling_size_MHz": 255, "highest_NQR_line_MHz": 133}, "Br3": {"Vzz_1e21_V_per_m2": 30.4, "asymmetry": 0.52, "Vzz_axis": "towards a neighbouring Tc", "isotope": "79Br", "quadrupole_coupling_size_MHz": 227, "highest_NQR_line_MHz": 118}, "Br4": {"Vzz_1e21_V_per_m2": 29.6, "asymmetry": 0.33, "Vzz_axis": "towards a neighbouring Tc", "isotope": "79Br", "quadrupole_coupling_size_MHz": 221, "highest_NQR_line_MHz": 112}, "Br5": {"Vzz_1e21_V_per_m2": -33.0, "asymmetry": 0.62, "Vzz_axis": "at 90° to the line to its nearest atom, an H", "isotope": "79Br", "quadrupole_coupling_size_MHz": 246, "highest_NQR_line_MHz": 131}, "Br6": {"Vzz_1e21_V_per_m2": 30.4, "asymmetry": 0.55, "Vzz_axis": "towards a neighbouring Tc", "isotope": "79Br", "quadrupole_coupling_size_MHz": 227, "highest_NQR_line_MHz": 119}}}, "ground_state": {"method": "r²SCAN+rVV10", "program": "dft", "energy_above_hull_meV_per_atom": 52, "magnetic_order": "antiferromagnetic"}, "notes_on_the_results": {"notes": ["By Löwdin's projections, Br2's p orbital along the axis of Vzz holds 1.94 electrons, and the two across it 1.62 each on average; Br5's p orbital along the axis of Vzz holds 1.90 electrons, and the two across it 1.61 each on average; Br6's p orbital along the axis of Vzz holds 1.61 electrons, and the two across it 1.86 each on average. These counts move charge from anions to cations, so they compare only between sites with like neighbours, and to about 0.03 electron. In our tests such counts followed large changes of a gradient, but not always those of about 10%.", "The remaining notes are on the crystal's structure and ground state.", "The crystal's relaxation moved far from the starting structure.", "The crystal's strongest bonds, judged by their lengths, formed layers before its relaxation, and now form a three-dimensional network."]}, "run_times": {"this_property": ["r²SCAN+rVV10 single point with electric field gradients (18 atoms, 90 k-points, spin-polarised): 2.2 min on 16 vCPUs (Intel Xeon).", "r²SCAN+rVV10 single point (18 atoms, 90 k-points, spin-polarised): 2.0 min on 16 vCPUs (Intel Xeon).", "Together these used 67 vCPU-minutes."]}}